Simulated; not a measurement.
{"formula": "Tl2InAlSe4", "space_group": "C2", "property": "electric field gradients and quadrupole couplings", "method": {"name": "r²SCAN+rVV10", "program": "dft", "known_error": "In our tests on 74 crystals, 83 quadrupole couplings of various elements lay typically 10% from the measured ones, and within 25% four times in five, though small ones can be far off."}, "notes": ["The gradients are for atoms at rest. Vzz is the tensor's principal value of largest size. A coupling is the size of eQVzz/h, for the isotope's tabulated quadrupole moment Q (Stone, IAEA, INDC(NDS)-0833, 2021). A site's number counts its element's sites in the structure's order.", "Spin–orbit coupling is left out, which can move the gradients at and beside Tl and In. In our tests it moved some heavy elements' by next to nothing, and Bi's in Bi₂Se₃ by over half.", "We haven't compared a gradient at Tl1 and Tl2 with measurement, so the known error doesn't cover it.", "The remaining notes are on the crystal's structure and ground state.", "The gap in r²SCAN+rVV10 is typically 20 to 30% too narrow, by our tests.", "With spin–orbit coupling a gap in r²SCAN+rVV10 is usually too narrow, so it needn't be nearer the real one than the gap without."], "caution": "Some of these results are doubtful; see the notes after them.", "values": {"sites": {"Tl1": {"Vzz_1e21_V_per_m2": 10.2, "asymmetry": 0.16}, "Tl2": {"Vzz_1e21_V_per_m2": 5.81, "asymmetry": 0.92}, "In": {"Vzz_1e21_V_per_m2": 9.05, "asymmetry": 0.31, "isotope": "115In", "quadrupole_coupling_size_MHz": 169, "highest_NQR_line_MHz": 27.9}, "Al": {"Vzz_1e21_V_per_m2": 1.89, "asymmetry": 0.19, "Vzz_axis": "along b", "isotope": "27Al", "quadrupole_coupling_size_MHz": 6.71, "highest_NQR_line_MHz": 2.0}, "Se1": {"Vzz_1e21_V_per_m2": 17.3, "asymmetry": 0.68}, "Se2": {"Vzz_1e21_V_per_m2": 15.3, "asymmetry": 0.93}}}, "structure": {"cell": {"a": 9.977, "b": 8.691, "c": 7.342, "beta": 132.6}, "sites": [["Tl", "2a", 0, 0, 0], ["Tl", "2b", 0, 0.7509, 0.5], ["In", "2a", 0, 0.5356, 0], ["Al", "2b", 0, 0.2885, 0.5], ["Se", "4c", 0.1743, 0.423, 0.4361], ["Se", "4c", 0.2299, 0.1802, 0.9043]], "relaxed_in": "r²SCAN+rVV10", "starting_structure": "a calculated one from the Alexandria database"}, "ground_state": {"method": "r²SCAN+rVV10", "program": "dft", "energy_above_hull_meV_per_atom": 61, "magnetic_order": "none"}, "notes_on_the_results": {"notes": ["By Löwdin's projections, Al's p orbital along the axis of Vzz holds 0.52 electrons, and the two across it 0.58 each on average. These counts move charge from anions to cations, so they compare only between sites with like neighbours, and to about 0.03 electron. In our tests an imbalance of under 0.2 electron followed the gradient poorly.", "Where the asymmetry is near 1, Vzz's sign and axis say little."]}, "run_times": {"this_property": ["r²SCAN+rVV10 single point with electric field gradients (8 atoms, 180 k-points): 69 s on 4 vCPUs (Intel Xeon).", "r²SCAN+rVV10 single point (8 atoms, 180 k-points): 82 s on 4 vCPUs (Intel Xeon).", "Together these used 10 vCPU-minutes."]}}